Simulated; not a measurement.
{"material": "amorphous Al₀.₈Sr₀.₂O₁.₀₂N₀.₂₅ on InP", "family": "amorphous insulators on silicon, germanium and other cubic channels", "design": {"channel": "InP", "host": "Al", "guest": "Sr", "share": 0.2, "nitrogen": 0.2}, "what": "one periodic stack of amorphous Al₀.₈Sr₀.₂O₁.₀₂N₀.₂₅ and InP(001), with two interfaces", "formula": "Al60In48Sr15N22O84P40", "method": "A stack is periodic, with two abrupt interfaces on InP(001), and has no native oxide, interlayer, hydrogen or fixed charge. Both of the channel's faces end in In. The insulator has just enough extra anions to take the electrons of the faces' cut bonds. The insulator was melted and quenched between the faces by the learned potential PET-MAD, with every mass set to 25 u, under restraints that keep the channel whole, its back bonds free of anions, the anions apart and the film unpolarised. Then r²SCAN relaxed it for up to about eight steps at one k-point, with the channel's inner planes held, and lined up the two sides by the potentials at their atoms. The insulator's edges are medians over 6 cells of the glass alone, which PET-MAD quenched and r²SCAN relaxed. They are from PBE0 with 1/ε∞ of exact exchange, in one snapshot of PET-MAD's zero-point and 300 K vibrations. The channel's edges are HSE06's at r²SCAN's lattice, with the valence edge raised as spin–orbit coupling raises r²SCAN's. The code is our DFT code, but for the channel's lattice and spin–orbit shift and the glass's ε∞, which are VASP's.", "check_against_measurements": {"summary": "This method failed its check, against internal photoemission from one group on 12 channels and photoemission from seven groups on silicon. Between channels, a change in the insulator's conduction edge over the channel's valence edge was 0.68 eV off (root mean square), where 0.5 was allowed and predicting no change gives 0.70. A change of insulator was 0.69 eV off for electrons, against 0.64, and 0.87 for holes, against 0.92. Without silica, both were about twice as far off as predicting no change. Against internal photoemission, the conduction edges of insulators other than silica lay 0.5 eV too low on silicon, on average, and 0.5 eV too high on germanium. Barriers for holes were 0.7 eV too high on average, and Al₂O₃'s and HfO₂'s on silicon 0.9 to 2.3 eV too high. Nine of the alloy channels weren't compared, SiGe among them. The channel's gap, which the barrier for electrons subtracts, is unchecked, as are the density, the permittivity and the bonds.", "properties": {}}, "caveats": ["The potential feels no long-range field, and it sets where the ions near the interface end up, and so the interface's dipole. Melting eight pairs again in r²SCAN moved their mean barriers by up to 0.7 eV, and the standard errors leave that out.", "A stack has a gap if r²SCAN gives it over 0.3 eV at its one k-point. The others are averaged in, and the mean is unsound if they are the majority.", "By our own rule, a cell is partly crystallised if its cations' strongest Bragg peak is over half a perfect crystal's. Glassy ones have 0.15 to 0.4 of it, and some lie between.", "The hybrid's gaps of these glasses can miss those of real films by about 2 eV either way. Silica's is 9.9 eV against a measured 8.9 (Afanas'ev and Stesmans, 2000)."], "against_photoemission": "This very pair wasn't compared. In the check's Al₂O₃ on InP, the insulator's conduction edge over the channel's valence edge is within 0.1 eV of one group's measured value, and the barrier for holes is 1.08 eV above what follows from that group's gap of the insulator. Nitrogen moves the valence edge, and this design may miss by another amount.", "this_stack": {"electron_barrier_ev": 2.497, "hole_barrier_ev": 1.665, "r2scan_gap_at_one_k_point_ev": 0.9}, "mean_of_all_stacks": {"electron_barrier_ev": 2.385, "hole_barrier_ev": 1.777, "percent_with_a_gap": 80.0}, "partly_crystallised": false, "strongest_bragg_peak_of_the_cations": 0.165, "mean_atom_of_the_channel_faces": {"bonds_to_insulator_anions": 2.25, "bonds_to_insulator_cations": 0.5, "bonds_along_the_face": 0.0, "share_with_under_four_bonds": 0.0}, "largest_force_left_ev_angstrom": 0.075, "quench_ps": 13.8, "structure_from_learned_potential": {"lattice_angstrom": [[11.81, 0.0, 0.0], [0.0, 11.81, 0.0], [0.0, 0.0, 35.265]], "sites_fractional": [["In", 0.0298, 0.0334, 0.4077], ["In", 0.2634, 0.2591, 0.4025], ["In", 0.0261, 0.4975, 0.4079], ["In", 0.241, 0.749, 0.429], ["In", 0.4881, 0.9689, 0.4134], ["In", 0.7678, 0.2865, 0.4284], ["In", 0.4708, 0.4774, 0.4213], ["In", 0.8181, 0.6951, 0.4432], ["P", 0.1345, 0.3779, 0.3637], ["P", 0.387, 0.1158, 0.373], ["P", 0.136, 0.8753, 0.3778], ["P", 0.3758, 0.6339, 0.382], ["P", 0.6231, 0.374, 0.3814], ["P", 0.8648, 0.1353, 0.3784], ["P", 0.6422, 0.8573, 0.3832], ["P", 0.8724, 0.6227, 0.3787], ["In", 0.9928, 0.2455, 0.3331], ["In", 0.2516, 0.9988, 0.333], ["In", 0.0019, 0.7557, 0.3364], ["In", 0.265, 0.5174, 0.333], ["In", 0.5079, 0.2525, 0.3344], ["In", 0.7452, 0.9965, 0.3377], ["In", 0.506, 0.753, 0.3377], ["In", 0.7427, 0.4974, 0.3363], ["P", 0.125, 0.125, 0.293], ["P", 0.375, 0.375, 0.293], ["P", 0.125, 0.625, 0.293], ["P", 0.375, 0.875, 0.293], ["P", 0.625, 0.125, 0.293], ["P", 0.875, 0.375, 0.293], ["P", 0.625, 0.625, 0.293], ["P", 0.875, 0.875, 0.293], ["In", 0.0, 0.0, 0.2512], ["In", 0.25, 0.25, 0.2512], ["In", 0.0, 0.5, 0.2512], ["In", 0.25, 0.75, 0.2512], ["In", 0.5, 0.0, 0.2512], ["In", 0.75, 0.25, 0.2512], ["In", 0.5, 0.5, 0.2512], ["In", 0.75, 0.75, 0.2512], ["P", 0.125, 0.375, 0.2093], ["P", 0.375, 0.125, 0.2093], ["P", 0.125, 0.875, 0.2093], ["P", 0.375, 0.625, 0.2093], ["P", 0.625, 0.375, 0.2093], ["P", 0.875, 0.125, 0.2093], ["P", 0.625, 0.875, 0.2093], ["P", 0.875, 0.625, 0.2093], ["In", 0.0, 0.25, 0.1674], ["In", 0.25, 0.0, 0.1674], ["In", 0.0, 0.75, 0.1674], ["In", 0.25, 0.5, 0.1674], ["In", 0.5, 0.25, 0.1674], ["In", 0.75, 0.0, 0.1674], ["In", 0.5, 0.75, 0.1674], ["In", 0.75, 0.5, 0.1674], ["P", 0.125, 0.125, 0.1256], ["P", 0.375, 0.375, 0.1256], ["P", 0.125, 0.625, 0.1256], ["P", 0.375, 0.875, 0.1256], ["P", 0.625, 0.125, 0.1256], ["P", 0.875, 0.375, 0.1256], ["P", 0.625, 0.625, 0.1256], ["P", 0.875, 0.875, 0.1256], ["In", 0.9868, 0.0125, 0.0839], ["In", 0.2455, 0.2555, 0.084], ["In", 0.9975, 0.5017, 0.0829], ["In", 0.2462, 0.7567, 0.085], ["In", 0.4997, 0.0011, 0.0829], ["In", 0.7456, 0.2523, 0.0824], ["In", 0.5045, 0.4959, 0.0841], ["In", 0.7534, 0.749, 0.0826], ["P", 0.1076, 0.3631, 0.0391], ["P", 0.3906, 0.1528, 0.0417], ["P", 0.1224, 0.8914, 0.0451], ["P", 0.3813, 0.6322, 0.0461], ["P", 0.6245, 0.3759, 0.0376], ["P", 0.8594, 0.1274, 0.0379], ["P", 0.6151, 0.8619, 0.0414], ["P", 0.8935, 0.6401, 0.0392], ["In", 0.985, 0.2387, 0.9885], ["In", 0.2517, 0.0267, 0.0109], ["In", 0.9944, 0.7974, 0.9952], ["In", 0.248, 0.5013, 0.0144], ["In", 0.4829, 0.2848, 0.9877], ["In", 0.7205, 0.9985, 0.9987], ["In", 0.5228, 0.712, 0.9966], ["In", 0.7703, 0.5004, 0.0037], ["Al", 0.1653, 0.6892, 0.6611], ["Al", 0.5285, 0.7408, 0.5998], ["N", 0.2436, 0.4936, 0.7479], ["O", 0.5166, 0.0401, 0.8534], ["O", 0.8324, 0.2414, 0.7466], ["O", 0.1468, 0.7871, 0.4834], ["O", 0.8818, 0.3938, 0.973], ["Al", 0.6183, 0.1395, 0.4917], ["Sr", 0.7754, 0.9144, 0.7576], ["Al", 0.0497, 0.0195, 0.7292], ["Al", 0.5445, 0.6182, 0.7213], ["N", 0.6701, 0.6643, 0.8821], ["O", 0.754, 0.4766, 0.9061], ["Al", 0.3793, 0.9938, 0.4869], ["O", 0.9739, 0.9757, 0.4628], ["Sr", 0.4321, 0.0498, 0.5818], ["N", 0.1525, 0.544, 0.837], ["Al", 0.8645, 0.2147, 0.8595], ["Al", 0.6363, 0.5735, 0.9225], ["O", 0.4832, 0.7903, 0.8688], ["Al", 0.9698, 0.2827, 0.7677], ["O", 0.2744, 0.4829, 0.6339], ["Al", 0.8688, 0.9263, 0.8505], ["Al", 0.1566, 0.1372, 0.5121], ["N", 0.1143, 0.8373, 0.6664], ["O", 0.6672, 0.2635, 0.6021], ["Al", 0.9285, 0.7083, 0.802], ["O", 0.3061, 0.1357, 0.4937], ["O", 0.8969, 0.6108, 0.8414], ["N", 0.8942, 0.2549, 0.9078], ["O", 0.6591, 0.6508, 0.6041], ["Sr", 0.9481, 0.7084, 0.7126], ["O", 0.45, 0.3375, 0.7463], ["Al", 0.881, 0.3989, 0.922], ["Al", 0.7974, 0.8942, 0.9323], ["Al", 0.8665, 0.7203, 0.5254], ["Al", 0.1247, 0.021, 0.5764], ["Al", 0.2118, 0.8592, 0.7108], ["Al", 0.8934, 0.0885, 0.4837], ["Sr", 0.8568, 0.9997, 0.6569], ["O", 0.5319, 0.2661, 0.4918], ["O", 0.7808, 0.8196, 0.565], ["O", 0.2876, 0.7112, 0.8952], ["Al", 0.7713, 0.2121, 0.7924], ["Sr", 0.465, 0.8552, 0.6707], ["O", 0.5817, 0.7654, 0.7191], ["Al", 0.1031, 0.8294, 0.7906], ["Al", 0.2455, 0.7398, 0.945], ["Al", 0.5966, 0.377, 0.7406], ["O", 0.9898, 0.4734, 0.8995], ["O", 0.887, 0.2214, 0.6715], ["N", 0.151, 0.9237, 0.752], ["Sr", 0.1628, 0.3359, 0.8575], ["Al", 0.7692, 0.5664, 0.8632], ["O", 0.5274, 0.2924, 0.9305], ["O", 0.6604, 0.8833, 0.9161], ["O", 0.2399, 0.0045, 0.6079], ["O", 0.9003, 0.8612, 0.8975], ["O", 0.093, 0.6394, 0.4325], ["O", 0.6966, 0.0802, 0.791], ["O", 0.1043, 0.3432, 0.6785], ["O", 0.1452, 0.9884, 0.5233], ["Sr", 0.8472, 0.3681, 0.621], ["O", 0.8901, 0.0551, 0.5322], ["Al", 0.8795, 0.9411, 0.5668], ["Al", 0.4374, 0.9458, 0.9574], ["O", 0.5319, 0.9254, 0.7803], ["Al", 0.0458, 0.2857, 0.4535], ["O", 0.7055, 0.4994, 0.8223], ["Al", 0.3203, 0.368, 0.767], ["O", 0.7086, 0.0658, 0.7041], ["O", 0.7964, 0.0441, 0.9436], ["N", 0.0076, 0.9426, 0.5976], ["O", 0.3025, 0.3677, 0.5156], ["O", 0.4264, 0.253, 0.5827], ["O", 0.6508, 0.603, 0.9718], ["Sr", 0.6283, 0.1196, 0.9052], ["Al", 0.1825, 0.98, 0.653], ["O", 0.8202, 0.6847, 0.7683], ["N", 0.007, 0.2009, 0.4941], ["Al", 0.4086, 0.5418, 0.6423], ["O", 0.053, 0.4548, 0.6031], ["Al", 0.0981, 0.6379, 0.4845], ["Al", 0.9695, 0.1833, 0.5456], ["Al", 0.53, 0.7834, 0.7671], ["O", 0.601, 0.43, 0.5482], ["Sr", 0.4911, 0.5926, 0.8343], ["Sr", 0.3307, 0.9467, 0.8537], ["N", 0.4748, 0.5537, 0.9157], ["O", 0.7879, 0.0383, 0.595], ["O", 0.2996, 0.9574, 0.6849], ["Sr", 0.5406, 0.1322, 0.7427], ["O", 0.2683, 0.2948, 0.8038], ["Al", 0.6079, 0.9935, 0.8192], ["O", 0.3633, 0.4138, 0.98], ["N", 0.0446, 0.1002, 0.9529], ["N", 0.3452, 0.3585, 0.4434], ["O", 0.502, 0.6728, 0.5556], ["N", 0.6401, 0.5223, 0.7416], ["N", 0.1135, 0.8266, 0.9503], ["Al", 0.0211, 0.8128, 0.624], ["N", 0.9165, 0.2411, 0.8134], ["O", 0.1105, 0.4151, 0.4674], ["Al", 0.3806, 0.2733, 0.487], ["O", 0.5084, 0.4704, 0.6112], ["N", 0.4125, 0.7888, 0.9538], ["Al", 0.6026, 0.405, 0.4974], ["O", 0.5533, 0.029, 0.9692], ["O", 0.2591, 0.5982, 0.4783], ["Al", 0.1525, 0.996, 0.9376], ["O", 0.7171, 0.2451, 0.8493], ["O", 0.3162, 0.3964, 0.9022], ["O", 0.4278, 0.6699, 0.7575], ["O", 0.534, 0.5105, 0.4735], ["O", 0.1355, 0.9549, 0.8894], ["O", 0.4024, 0.9192, 0.5281], ["O", 0.0407, 0.1739, 0.7371], ["O", 0.0704, 0.7073, 0.8799], ["N", 0.1153, 0.1733, 0.5625], ["Al", 0.1106, 0.4552, 0.7185], ["O", 0.5352, 0.883, 0.6054], ["Al", 0.0229, 0.5709, 0.8662], ["Sr", 0.245, 0.3403, 0.5785], ["O", 0.9379, 0.6347, 0.4865], ["O", 0.8809, 0.763, 0.6367], ["O", 0.7555, 0.1353, 0.4683], ["Sr", 0.6145, 0.8745, 0.5273], ["O", 0.9564, 0.8399, 0.5282], ["N", 0.2994, 0.0106, 0.9538], ["Al", 0.3377, 0.4962, 0.9386], ["Al", 0.0375, 0.5895, 0.5776], ["Al", 0.0488, 0.8367, 0.9011], ["Al", 0.2545, 0.4496, 0.4763], ["Al", 0.0316, 0.2132, 0.6882], ["O", 0.75, 0.7506, 0.4919], ["Al", 0.8016, 0.7067, 0.598], ["O", 0.1123, 0.5935, 0.5343], ["O", 0.7138, 0.9, 0.8407], ["N", 0.884, 0.6114, 0.5666], ["N", 0.06, 0.6825, 0.7751], ["Al", 0.7656, 0.2044, 0.7043], ["O", 0.6435, 0.2886, 0.7039], ["O", 0.2432, 0.5952, 0.96], ["Sr", 0.9052, 0.437, 0.5111], ["O", 0.2732, 0.7211, 0.6997], ["O", 0.8341, 0.8504, 0.9781], ["O", 0.4247, 0.6861, 0.63], ["O", 0.9293, 0.3585, 0.4334], ["O", 0.3509, 0.9039, 0.4472], ["Al", 0.4362, 0.7103, 0.908], ["O", 0.6138, 0.7049, 0.7977], ["Al", 0.0552, 0.8955, 0.4976], ["O", 0.8562, 0.2615, 0.5631], ["Al", 0.5757, 0.5544, 0.5739], ["Al", 0.9172, 0.1102, 0.9214], ["O", 0.9284, 0.9406, 0.7188], ["O", 0.0873, 0.077, 0.676], ["O", 0.5221, 0.0386, 0.4714], ["O", 0.1224, 0.1786, 0.4289], ["O", 0.8768, 0.0636, 0.8719], ["Al", 0.6346, 0.8098, 0.8742], ["N", 0.0267, 0.4241, 0.7598], ["N", 0.0915, 0.5682, 0.6815], ["O", 0.4354, 0.5591, 0.6924], ["Al", 0.6437, 0.3593, 0.8297], ["Al", 0.7066, 0.5966, 0.7801], ["Al", 0.1147, 0.5382, 0.785], ["O", 0.1064, 0.689, 0.6103], ["O", 0.519, 0.3921, 0.8524], ["Al", 0.7362, 0.1595, 0.5732], ["Al", 0.3256, 0.6061, 0.727], ["N", 0.9532, 0.8603, 0.8137], ["O", 0.6386, 0.1036, 0.539], ["O", 0.2208, 0.8018, 0.8232], ["Al", 0.1294, 0.4633, 0.6461], ["O", 0.6455, 0.3044, 0.7833], ["Al", 0.4653, 0.3869, 0.8977], ["Al", 0.1976, 0.6874, 0.8534], ["O", 0.7373, 0.3754, 0.4805], ["Sr", 0.3034, 0.7238, 0.5321], ["Al", 0.5445, 0.3337, 0.5881]]}, "structure_after_r2scan": {"lattice_angstrom": [[11.81, 0.0, 0.0], [0.0, 11.81, 0.0], [0.0, 0.0, 35.265]], "sites_fractional": [["In", 0.0288, 0.0272, 0.408], ["In", 0.2634, 0.2527, 0.403], ["In", 0.0238, 0.489, 0.408], ["In", 0.239, 0.7415, 0.4292], ["In", 0.4869, 0.9622, 0.4136], ["In", 0.7681, 0.2779, 0.429], ["In", 0.4686, 0.4699, 0.4233], ["In", 0.8228, 0.6799, 0.4445], ["P", 0.1359, 0.3727, 0.3636], ["P", 0.3878, 0.1108, 0.373], ["P", 0.1355, 0.87, 0.3778], ["P", 0.3768, 0.6289, 0.3833], ["P", 0.6225, 0.3695, 0.3822], ["P", 0.8641, 0.1308, 0.3785], ["P", 0.6423, 0.8532, 0.3832], ["P", 0.8716, 0.6175, 0.3788], ["In", 0.9909, 0.2429, 0.3335], ["In", 0.2495, 0.9964, 0.3332], ["In", 0.9999, 0.7525, 0.3366], ["In", 0.2641, 0.5161, 0.3337], ["In", 0.5067, 0.2509, 0.3348], ["In", 0.7425, 0.9935, 0.3379], ["In", 0.5049, 0.7511, 0.3381], ["In", 0.7399, 0.4941, 0.3367], ["P", 0.125, 0.125, 0.293], ["P", 0.375, 0.375, 0.293], ["P", 0.125, 0.625, 0.293], ["P", 0.375, 0.875, 0.293], ["P", 0.625, 0.125, 0.293], ["P", 0.875, 0.375, 0.293], ["P", 0.625, 0.625, 0.293], ["P", 0.875, 0.875, 0.293], ["In", 0.0, 0.0, 0.2512], ["In", 0.25, 0.25, 0.2512], ["In", 0.0, 0.5, 0.2512], ["In", 0.25, 0.75, 0.2512], ["In", 0.5, 0.0, 0.2512], ["In", 0.75, 0.25, 0.2512], ["In", 0.5, 0.5, 0.2512], ["In", 0.75, 0.75, 0.2512], ["P", 0.125, 0.375, 0.2093], ["P", 0.375, 0.125, 0.2093], ["P", 0.125, 0.875, 0.2093], ["P", 0.375, 0.625, 0.2093], ["P", 0.625, 0.375, 0.2093], ["P", 0.875, 0.125, 0.2093], ["P", 0.625, 0.875, 0.2093], ["P", 0.875, 0.625, 0.2093], ["In", 0.0, 0.25, 0.1674], ["In", 0.25, 0.0, 0.1674], ["In", 0.0, 0.75, 0.1674], ["In", 0.25, 0.5, 0.1674], ["In", 0.5, 0.25, 0.1674], ["In", 0.75, 0.0, 0.1674], ["In", 0.5, 0.75, 0.1674], ["In", 0.75, 0.5, 0.1674], ["P", 0.125, 0.125, 0.1256], ["P", 0.375, 0.375, 0.1256], ["P", 0.125, 0.625, 0.1256], ["P", 0.375, 0.875, 0.1256], ["P", 0.625, 0.125, 0.1256], ["P", 0.875, 0.375, 0.1256], ["P", 0.625, 0.625, 0.1256], ["P", 0.875, 0.875, 0.1256], ["In", 0.9878, 0.011, 0.0834], ["In", 0.2464, 0.2535, 0.0835], ["In", 0.0006, 0.4969, 0.0826], ["In", 0.247, 0.7559, 0.0848], ["In", 0.5012, 0.9976, 0.0826], ["In", 0.748, 0.2496, 0.082], ["In", 0.5054, 0.4944, 0.0841], ["In", 0.7555, 0.7457, 0.0825], ["P", 0.1047, 0.3544, 0.0383], ["P", 0.3912, 0.1479, 0.0417], ["P", 0.1228, 0.8895, 0.0446], ["P", 0.3797, 0.6279, 0.046], ["P", 0.6247, 0.3725, 0.038], ["P", 0.8576, 0.1215, 0.0369], ["P", 0.613, 0.8533, 0.0415], ["P", 0.8948, 0.6346, 0.0394], ["In", 0.98, 0.2283, 0.9854], ["In", 0.2488, 0.0273, 0.0093], ["In", 0.9958, 0.7895, 0.9955], ["In", 0.2478, 0.4922, 0.0152], ["In", 0.4847, 0.2759, 0.9887], ["In", 0.7198, 0.9872, 0.9987], ["In", 0.5225, 0.7022, 0.9959], ["In", 0.7718, 0.4944, 0.004], ["Al", 0.1638, 0.6728, 0.6621], ["Al", 0.5292, 0.7234, 0.6006], ["N", 0.2428, 0.4762, 0.7489], ["O", 0.5156, 0.0239, 0.8547], ["O", 0.8316, 0.2219, 0.7483], ["O", 0.1469, 0.7744, 0.4836], ["O", 0.8798, 0.3855, 0.9731], ["Al", 0.6185, 0.1258, 0.4922], ["Sr", 0.7755, 0.9, 0.7588], ["Al", 0.05, 0.0027, 0.7301], ["Al", 0.5422, 0.6009, 0.7221], ["N", 0.6719, 0.65, 0.8827], ["O", 0.7516, 0.4604, 0.9062], ["Al", 0.379, 0.9808, 0.4872], ["O", 0.9748, 0.9645, 0.4624], ["Sr", 0.4333, 0.0326, 0.5824], ["N", 0.1523, 0.527, 0.8375], ["Al", 0.8657, 0.1994, 0.8613], ["Al", 0.6366, 0.5597, 0.9226], ["O", 0.4834, 0.7739, 0.8686], ["Al", 0.9691, 0.2649, 0.769], ["O", 0.274, 0.4658, 0.6344], ["Al", 0.869, 0.9104, 0.8511], ["Al", 0.1562, 0.1234, 0.5127], ["N", 0.1144, 0.8213, 0.6668], ["O", 0.6669, 0.2459, 0.6029], ["Al", 0.9276, 0.6925, 0.8027], ["O", 0.3056, 0.1221, 0.4941], ["O", 0.8967, 0.595, 0.8419], ["N", 0.8912, 0.2368, 0.911], ["O", 0.6594, 0.6339, 0.6045], ["Sr", 0.9503, 0.6948, 0.7139], ["O", 0.4503, 0.3198, 0.7465], ["Al", 0.8777, 0.3841, 0.9222], ["Al", 0.7947, 0.8761, 0.9331], ["Al", 0.8668, 0.7062, 0.5265], ["Al", 0.1251, 0.0051, 0.5766], ["Al", 0.2121, 0.8428, 0.7112], ["Al", 0.8932, 0.076, 0.4839], ["Sr", 0.8548, 0.9807, 0.6579], ["O", 0.5324, 0.2527, 0.492], ["O", 0.7821, 0.8032, 0.5655], ["O", 0.2879, 0.6941, 0.8956], ["Al", 0.7707, 0.1965, 0.7944], ["Sr", 0.465, 0.8396, 0.6711], ["O", 0.5795, 0.7482, 0.7194], ["Al", 0.1027, 0.8127, 0.7912], ["Al", 0.2459, 0.7258, 0.9451], ["Al", 0.5969, 0.3593, 0.7413], ["O", 0.9877, 0.4544, 0.8992], ["O", 0.887, 0.2024, 0.6728], ["N", 0.1511, 0.9061, 0.7523], ["Sr", 0.1673, 0.3226, 0.8583], ["Al", 0.7686, 0.5508, 0.8634], ["O", 0.529, 0.2807, 0.9318], ["O", 0.657, 0.8656, 0.9175], ["O", 0.2403, 0.9881, 0.6082], ["O", 0.8992, 0.8449, 0.8984], ["O", 0.0943, 0.6287, 0.4327], ["O", 0.6942, 0.0652, 0.7924], ["O", 0.1037, 0.3258, 0.679], ["O", 0.1456, 0.9744, 0.5232], ["Sr", 0.8468, 0.3473, 0.6232], ["O", 0.8898, 0.0407, 0.5322], ["Al", 0.8798, 0.926, 0.5668], ["Al", 0.4365, 0.9337, 0.9575], ["O", 0.5319, 0.9086, 0.7812], ["Al", 0.0449, 0.2759, 0.4544], ["O", 0.7048, 0.4843, 0.8226], ["Al", 0.3222, 0.352, 0.7677], ["O", 0.708, 0.0468, 0.7051], ["O", 0.7951, 0.0263, 0.9439], ["N", 0.0088, 0.9249, 0.5971], ["O", 0.3017, 0.3517, 0.5169], ["O", 0.4278, 0.2349, 0.5827], ["O", 0.6509, 0.5929, 0.9718], ["Sr", 0.6274, 0.1074, 0.9058], ["Al", 0.183, 0.9634, 0.6535], ["O", 0.8199, 0.6691, 0.7688], ["N", 0.0073, 0.1874, 0.4946], ["Al", 0.4081, 0.5243, 0.6433], ["O", 0.0518, 0.4383, 0.6039], ["Al", 0.1006, 0.6237, 0.4852], ["Al", 0.9689, 0.1681, 0.5464], ["Al", 0.5292, 0.7671, 0.7674], ["O", 0.6019, 0.413, 0.5491], ["Sr", 0.4889, 0.5763, 0.8337], ["Sr", 0.3307, 0.9291, 0.854], ["N", 0.4757, 0.5398, 0.9165], ["O", 0.7892, 0.0222, 0.5954], ["O", 0.2997, 0.9405, 0.6853], ["Sr", 0.5402, 0.115, 0.7435], ["O", 0.2743, 0.281, 0.8055], ["Al", 0.6068, 0.9774, 0.8203], ["O", 0.3647, 0.4043, 0.9818], ["N", 0.0438, 0.0815, 0.9541], ["N", 0.3457, 0.3478, 0.4447], ["O", 0.5018, 0.6558, 0.5563], ["N", 0.6392, 0.5053, 0.7419], ["N", 0.1142, 0.8121, 0.9503], ["Al", 0.0218, 0.7967, 0.6244], ["N", 0.9171, 0.2245, 0.8151], ["O", 0.1109, 0.4034, 0.4688], ["Al", 0.3809, 0.2597, 0.4878], ["O", 0.5075, 0.453, 0.6118], ["N", 0.4108, 0.7767, 0.9534], ["Al", 0.6023, 0.3915, 0.4982], ["O", 0.5513, 0.0178, 0.9699], ["O", 0.2594, 0.5846, 0.4793], ["Al", 0.1516, 0.9781, 0.9377], ["O", 0.7184, 0.2306, 0.8503], ["O", 0.3178, 0.3815, 0.904], ["O", 0.4269, 0.6526, 0.7583], ["O", 0.5315, 0.4989, 0.4759], ["O", 0.1342, 0.9376, 0.8896], ["O", 0.4032, 0.9035, 0.5279], ["O", 0.0402, 0.1561, 0.7382], ["O", 0.0704, 0.6886, 0.8811], ["N", 0.1149, 0.1576, 0.5629], ["Al", 0.1102, 0.4371, 0.7194], ["O", 0.5357, 0.8659, 0.6054], ["Al", 0.0223, 0.5534, 0.8664], ["Sr", 0.2464, 0.321, 0.5803], ["O", 0.9404, 0.6206, 0.4871], ["O", 0.8815, 0.7474, 0.6372], ["O", 0.7554, 0.1238, 0.4686], ["Sr", 0.6129, 0.8555, 0.5279], ["O", 0.954, 0.8274, 0.527], ["N", 0.2987, 0.9992, 0.9533], ["Al", 0.3385, 0.4832, 0.9396], ["Al", 0.038, 0.5733, 0.5785], ["Al", 0.048, 0.8192, 0.9013], ["Al", 0.2547, 0.4365, 0.4782], ["Al", 0.0321, 0.1955, 0.6894], ["O", 0.7499, 0.7328, 0.4927], ["Al", 0.8021, 0.6901, 0.5988], ["O", 0.1131, 0.5799, 0.5354], ["O", 0.7136, 0.8849, 0.8419], ["N", 0.8852, 0.597, 0.567], ["N", 0.0591, 0.6661, 0.7758], ["Al", 0.7661, 0.1852, 0.7058], ["O", 0.6447, 0.2699, 0.705], ["O", 0.243, 0.5821, 0.9607], ["Sr", 0.9047, 0.4245, 0.5131], ["O", 0.2718, 0.7045, 0.7005], ["O", 0.8327, 0.8357, 0.9791], ["O", 0.4263, 0.6685, 0.6309], ["O", 0.9296, 0.3502, 0.4341], ["O", 0.3491, 0.8952, 0.4467], ["Al", 0.4365, 0.6955, 0.908], ["O", 0.6138, 0.6884, 0.7976], ["Al", 0.0548, 0.8829, 0.4974], ["O", 0.8554, 0.2455, 0.5638], ["Al", 0.5756, 0.5372, 0.5748], ["Al", 0.9171, 0.09, 0.9222], ["O", 0.9286, 0.9242, 0.7196], ["O", 0.0886, 0.0602, 0.6768], ["O", 0.5211, 0.0268, 0.4715], ["O", 0.1213, 0.1718, 0.4283], ["O", 0.8787, 0.0479, 0.8727], ["Al", 0.6341, 0.7942, 0.8748], ["N", 0.0262, 0.4062, 0.7606], ["N", 0.0921, 0.5511, 0.6827], ["O", 0.4333, 0.5413, 0.6933], ["Al", 0.6438, 0.3445, 0.8306], ["Al", 0.7067, 0.5802, 0.7802], ["Al", 0.1131, 0.5213, 0.7857], ["O", 0.1063, 0.6716, 0.6116], ["O", 0.5196, 0.3778, 0.8535], ["Al", 0.7358, 0.1428, 0.5739], ["Al", 0.3236, 0.5892, 0.7277], ["N", 0.9525, 0.8445, 0.8141], ["O", 0.6384, 0.0877, 0.5393], ["O", 0.2195, 0.7845, 0.824], ["Al", 0.1286, 0.4471, 0.6469], ["O", 0.6452, 0.2889, 0.7844], ["Al", 0.4668, 0.375, 0.8989], ["Al", 0.1971, 0.6699, 0.854], ["O", 0.7373, 0.3654, 0.4809], ["Sr", 0.3036, 0.7093, 0.5335], ["Al", 0.5449, 0.3167, 0.5888]]}, "definitions": "The barrier for holes is the channel's valence edge less the insulator's, and that for electrons is the insulator's conduction edge less the channel's. By our own rule, the glass's valence edge passes over one filled level for every 20 anions, which in oxides usually puts it 0.2 to 0.7 eV under the highest, and with nitrogen can put it further. Its conduction edge passes over up to as many empty levels that are spread over fewer than ten atoms.", "run_times": ["r²SCAN and HSE06 on the channel's crystal in our DFT code (8 atoms): 28 s on 16 vCPUs (AMD EPYC).", "melt, quench and vibrations of the glass with PET-MAD, 6 runs (125 atoms): 2,870 to 3,798 s each on 4 vCPUs (AMD EPYC).", "r²SCAN relaxation of the glass in our DFT code, 6 runs (125 atoms): 158 to 760 s each on 16 vCPUs (AMD EPYC, Intel Xeon).", "levels of the glass in our DFT code, once with HSE06 and twice with dielectric-dependent PBE0, 6 runs (125 atoms): 199 to 516 s each on 16 vCPUs (AMD EPYC, Intel Xeon).", "melt and quench of the insulator on the channel with PET-MAD, 10 runs (269 atoms): 1,172 to 1,693 s each on 16 vCPUs (AMD EPYC, Intel Xeon).", "r²SCAN relaxation of the stack in our DFT code, 10 runs (269 atoms): 198 to 366 s each on 16 vCPUs (AMD EPYC, Intel Xeon)."]}